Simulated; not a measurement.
{"formula": "SnGe3Te4", "space_group": "R3m", "property": "band gap under pressure", "method": {"name": "r²SCAN+rVV10, from cells of slightly less and more volume with the shape and atoms relaxed, at 0 K", "program": "dft", "known_error": "In our tests of r²SCAN on nine mostly stiff crystals without moments, the gap's dE/d ln V was on average 1.0 eV from the measured one and its dE/dP 7 meV per GPa, though a soft crystal's error per GPa can be many times that."}, "notes": ["The remaining notes are on the crystal's structure and ground state.", "The ground state's two gaps alone don't show whether spin–orbit coupling has inverted the bands."], "caution": "Some of these results are doubtful; see the notes after them.", "structure": {"cell": {"a": 8.494, "c": 11.069}, "sites": [["Sn", "3a", 0, 0, 0], ["Ge", "9b", 0.1666, 0.8334, 0.315], ["Te", "3a", 0, 0, 0.5189], ["Te", "9b", 0.1694, 0.8306, 0.8517]], "relaxed_in": "r²SCAN+rVV10", "starting_structure": "an ordered model of a disordered alloy, made by putting other elements into a structure from the Materials Project or the Crystallography Open Database and relaxing it with the learned potential PET-OMat"}, "values": {"gap_slope_with_pressure_meV_per_GPa": -94.5, "gap_slope_with_log_volume_eV": 3.0, "least_direct_gap_slope_with_log_volume_eV": 3.0, "hydrostatic_bulk_modulus_GPa": 31.8}, "measured": ["Measured on SnGe3Te4 (alloy, R3m): bulk modulus 34 GPa (resonant ultrasound spectroscopy at room temperature)."], "ground_state": {"method": "r²SCAN+rVV10", "program": "dft", "energy_above_hull_meV_per_atom": 38, "band_gap_eV": 0.1, "band_gap_with_spin_orbit_eV": 0.09, "magnetic_order": "none"}, "notes_on_the_results": {"notes": ["With 1% less and more volume (steps of 0.01 in ln V), and the shape and atoms relaxed, the pressure changes by +0.33 and −0.31 GPa, which is a bulk modulus of 31.8 GPa. Each 1% of volume changes a by 0.16% and c by 0.68%.", "The r²SCAN+rVV10 gap changes by −30 meV when squeezed and by +30 meV when stretched, so dE/d ln V is 3.00 eV and dE/dP is −94.5 meV per GPa.", "The gap stays direct, so the least direct gap has nearly the same slope.", "Spin–orbit coupling may invert the bands, and these values, which leave it out, could then be far off.", "The remaining notes are on the crystal's structure and ground state.", "In r²SCAN+rVV10, a gap as narrow as this crystal's is often half the real one, or less."]}, "run_times": {"this_property": ["r²SCAN+rVV10 relaxation in a fixed cell, 5 runs (8 atoms, 196 k-points): from 8 s (1 step) to 16 s (5 steps) on 16 vCPUs (AMD EPYC), summing to 59 s.", "r²SCAN+rVV10 single point with band energies, 3 runs (8 atoms): from 9 s (108 k-points, bands at 69 k-points) to 12 s (196 k-points, bands at 110 k-points) on 16 vCPUs (AMD EPYC), summing to 31 s.", "Together these used 24 vCPU-minutes."]}}